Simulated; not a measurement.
{"formula": "Ca2InN2", "space_group": "C2/m", "property": "magnetic moments under pressure", "method": {"name": "r²SCAN, from cells of slightly less and more volume with the shape and atoms relaxed, at 0 K", "program": "dft", "known_error": "In our tests of r²SCAN on three strongly magnetic metals, the net moment's fall with pressure was within 12% of the measured one in two of them, but three times too small in YFe₂, and in 29 crystals whose d ln m/d ln V was 1 or more, another meta-GGA found no magnetic order in half, and typically differed by a factor of two in the rest."}, "caution": "Some of these results are doubtful; see the notes after them.", "structure": {"cell": {"a": 11.184, "b": 4.956, "c": 6.886, "beta": 114.45}, "sites": [["Ca", "4i", 0.0173, 0, 0.2418], ["Ca", "4i", 0.3341, 0, 0.9233], ["In", "4i", 0.3459, 0, 0.3943], ["N", "4i", 0.174, 0, 0.0964], ["N", "4i", 0.4909, 0, 0.724]], "relaxed_in": "r²SCAN", "starting_structure": "a calculated one from the Alexandria database"}, "values": {"log_moment_slope_with_log_volume": null, "hydrostatic_bulk_modulus_GPa": 71.3}, "ground_state": {"method": "r²SCAN", "program": "dft", "energy_above_hull_meV_per_atom": 115, "magnetic_order": "ferromagnetic", "kind_of_order_is_decided_in_this_method": false}, "notes_on_the_results": {"notes": ["With 2% less and more volume (steps of 0.02 in ln V), and the shape and atoms relaxed, in the same magnetic order, the pressure changes by +1.50 and −1.35 GPa, which is a bulk modulus of 71.3 GPa. Each 1% of volume changes a by 0.43%, b by 0.28% and c by 0.45%, and the angles too.", "The integral of the spin density's size, which is 0.08 μB per atom, changes by −4.41% when squeezed and by +8.43% when stretched. Those make no single slope, as where the spin state changes. The squeezed side alone gives a d ln m/d ln V of 2.20 and the stretched side 4.22, and neither counts as a result.", "The remaining notes are on the crystal's structure and ground state.", "The magnetic order is undecided, since the lowest states are too close to rank with confidence. DFT often gives a metal weak moments that the real one lacks, so this one's may not be real."]}, "run_times": {"this_property": ["r²SCAN relaxation in a fixed cell, 7 runs (10 atoms, 480 k-points, spin-polarised): from 26 s to 91 s (both of those: 4 steps) on 16 vCPUs, summing to 6.4 min."]}}